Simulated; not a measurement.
{"formula": "LaAu4Si2", "space_group": "Cmmm", "property": "Bader charges", "method": {"name": "r²SCAN, with Bader's analysis of the density", "program": "our DFT code", "known_error": "In our tests on over 100 crystals, our DFT code's and VASP's mean charges of an element differed by 0.01 e in the median, and by about 0.3 e at most, in perchlorates, where our DFT code's match a calculation with all the electrons."}, "notes": ["A Bader charge is not an oxidation state: in a salt it's usually smaller, and in an alloy it also counts how the atoms share the space.", "Our own script averages the atoms' charges, and gives any maximum of the density on a bond between two like atoms of a non-metal or metalloid to those atoms.", "Electrons between the atoms, as in an electride, count as an atom's unless the density has a maximum there.", "The values leave out spin–orbit coupling."], "values": {"mean_charges_e": {"La": 1.67, "Au": -0.61, "Si": 0.38}, "mean_basin_volumes_Å3": {"La": 20.6, "Au": 21.0, "Si": 14.6}}, "structure": {"cell": {"a": 4.422, "b": 13.626, "c": 4.437}, "sites": [["La", "2a", 0, 0, 0], ["Au", "4i", 0, 0.3246, 0], ["Au", "4j", 0, 0.1753, 0.5], ["Si", "4j", 0, 0.4111, 0.5]], "relaxed_in": "r²SCAN", "starting_structure": "a calculated one from the Alexandria database"}, "ground_state": {"method": "r²SCAN", "program": "our DFT code", "energy_above_hull_meV_per_atom": 0, "magnetic_order": "none"}, "run_times": {"this_property": ["Our DFT code, r²SCAN single point with Bader charges (7 atoms, 672 k-points): 28 s on 4 vCPUs (AMD EPYC)."]}}